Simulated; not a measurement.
{"formula": "Y2Ir3CuP4", "space_group": "P-4m2", "property": "relaxed structure and formation energy", "method": {"name": "r²SCAN", "program": "dft", "known_error": "On compounds other than oxides and halides in our tests, it missed measured formation enthalpies by 0.06 eV per atom and volumes by 1.6% on average. Its competing phases and elements may have used any of our builds. Put on one zero, their energies agreed within 0.13 meV per atom in nine of ten, but about one magnetic run in fifty ended in another state."}, "notes": ["A learned potential took the relaxation's first steps, and DFT finished it. No distortion of lower symmetry was looked for, except any that an order of spins or orbitals brings, so the crystal may be unstable against one.", "The values with spin–orbit coupling rest on a further run, with no atom moved. All the others leave it out.", "The hull is built from a list of measured and predicted phases of these elements, in the same method. Most of those were relaxed by a learned potential and then loosely by DFT, which in a few left the potential's cell as it was.", "In our tests the cohesive energies of 22 transition metals missed by 0.4 eV per atom on average, and a compound carries its elements' errors in proportion.", "The states at the Fermi level are averaged over about 0.1 eV.", "A label such as Ir1 counts that element's sites, in the structure's order.", "Our list of phases has no other structure of this formula, so none was compared."], "structure": {"cell": {"a": 4.132, "c": 9.419}, "sites": [["Y", "2g", 0, 0.5, 0.255], ["Ir", "1a", 0, 0, 0], ["Ir", "2g", 0, 0.5, 0.6139], ["Cu", "1b", 0.5, 0.5, 0], ["P", "1c", 0.5, 0.5, 0.5], ["P", "1d", 0, 0, 0.5], ["P", "2g", 0, 0.5, 0.8638]], "relaxed_in": "r²SCAN", "before_relaxation": {"source": "a calculated one from the Alexandria database", "space_group": "P-4m2", "cell": {"a": 4.159, "c": 9.464}, "sites": [["Y", "2g", 0, 0.5, 0.2552], ["Ir", "1a", 0, 0, 0], ["Ir", "2g", 0, 0.5, 0.6141], ["Cu", "1b", 0.5, 0.5, 0], ["P", "1c", 0.5, 0.5, 0.5], ["P", "1d", 0, 0, 0.5], ["P", "2g", 0, 0.5, 0.8632]]}}, "values": {"formation_energy_eV_per_atom": -0.999, "energy_above_hull_meV_per_atom": 101, "cohesive_energy_eV_per_atom": 5.7, "band_gap_eV": 0.0, "states_at_fermi_level_per_eV_per_atom": 0.39, "unenhanced_sommerfeld_coefficient_mJ_per_K2_per_mol_of_atoms": 0.92, "density_g_per_cm3": 9.73, "volume_Å3_per_atom": 16.08, "magnetic_order": "none", "formation_energy_with_spin_orbit_eV_per_atom": -0.993, "band_gap_with_spin_orbit_eV": 0.0, "states_at_fermi_level_with_spin_orbit_per_eV_per_atom": 0.4, "dimensions_of_bonding": 3, "is_polar": false, "nearest_neighbours_Å": {"Ir–P": 2.33, "Cu–P": 2.43, "Y–P": 3.1}, "neighbours": {"Y": "8 P (4 at 3.10 and 4 at 3.13 Å), 7 Ir (6 at 3.17 and 1 at 3.38 Å) and 2 Cu at 3.17 Å [1 more P at 3.69 Å]", "Ir1": "4 P at 2.43 Å, 4 Cu at 2.92 Å and 4 Y at 3.17 Å [IrP₄ tetrahedron, angles 106 to 116°]", "Ir2": "5 P (4 at 2.33 and 1 at 2.35 Å) and 5 Y (4 at 3.17 and 1 at 3.38 Å) [distorted IrP₅ square pyramid]", "Cu": "4 P at 2.43 Å, 4 Ir at 2.92 Å and 4 Y at 3.17 Å [CuP₄ tetrahedron, angles 106 to 116°]", "P1 and P2": "4 Ir at 2.33 Å and 4 Y at 3.10 Å", "P3": "3 Ir (1 at 2.35 and 2 at 2.43 Å), 2 Cu at 2.43 Å and 4 Y at 3.13 Å"}, "shortest_distances_of_other_pairs_Å": {"Ir–Ir": 3.62}, "lowest_mixture_of_other_formulas": [{"formula": "Y4Ir8P7", "space_group": "P2_1/m", "share_of_atoms": 0.585, "formation_energy_eV_per_atom": -1.161, "structure_is_by_analogy": true}, {"formula": "IrP2", "space_group": "P2_1/c", "share_of_atoms": 0.162, "formation_energy_eV_per_atom": -0.829, "structure_is_from": "the Materials Project"}, {"formula": "YP", "space_group": "Fm-3m", "share_of_atoms": 0.154, "formation_energy_eV_per_atom": -1.872, "structure_is_from": "the Materials Project"}, {"formula": "Cu", "share_of_atoms": 0.1}], "energy_above_that_mixture_meV_per_atom": 101}, "notes_on_the_results": {"notes": ["Through its 8 P, Y shares faces with 4 Y and 5 Ir, edges with 4 Y, 2 Ir and 2 Cu, and corners with 4 Y, 8 Ir and 4 Cu. Through its 4 P, Ir1 shares edges with 4 Y and 4 Cu, and corners with 8 Y and 8 Ir (Ir–P–Ir 116 to 122°). Through its 5 P, Ir2 shares faces with 5 Y, edges with 4 Ir, and corners with 4 Y, 6 Ir (Ir–P–Ir 122 to 125°) and 2 Cu. Through its 4 P, Cu shares edges with 4 Y and 4 Ir, and corners with 8 Y, 4 Ir and 4 Cu (Cu–P–Cu 116°).", "The formation energy is relative to hcp Y (ferromagnetic in r²SCAN, unlike the real metal; the moments lower that metal by about 40 meV per Y atom), fcc Ir, fcc Cu and black P (measured enthalpies usually start from red P or else from white P, which lies higher).", "No lower state came from starting with parallel or opposed spins."]}, "run_times": {"relaxation_and_ground_state": ["The learned potential PET-MAD, first guess at the structure, which DFT may not use (10 atoms): 18 s on 4 vCPUs (AMD EPYC).", "r²SCAN single point, 10 runs: from 9 s (10 atoms, 196 k-points, light settings) to 48 s (20 atoms, 98 k-points, spin-polarised, light settings) on 4 vCPUs, summing to 3.1 min.", "r²SCAN single point (20 atoms, 128 k-points, spin-polarised, light settings): 23 s on 16 vCPUs (Intel Xeon).", "r²SCAN relaxation (10 atoms, 256 k-points, 5 steps): 9 s on 16 vCPUs (AMD EPYC).", "r²SCAN single point with band energies (10 atoms, 294 k-points, bands at 144 k-points): 9 s on 16 vCPUs (AMD EPYC).", "r²SCAN single point with density of states (10 atoms, 147 k-points, 1,176-point k-mesh for the density of states): 20 s on 4 vCPUs (Intel Xeon).", "r²SCAN+SOC single point with density of states (10 atoms, 147 k-points, 1,176-point k-mesh for the density of states): 25 s on 16 vCPUs (AMD EPYC).", "Together these used 32 vCPU-minutes."]}}